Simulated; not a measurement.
{"formula": "Fe3Co", "space_group": "P-1", "property": "relaxed structure and formation energy", "method": {"name": "r²SCAN", "program": "dft", "known_error": "On magnetic metals in our tests, it missed measured formation enthalpies by 0.08 eV per atom and volumes by 2% on average. Its competing phases and elements may have used one too. Put on one zero, their energies agreed within 0.13 meV per atom in nine of ten, but about one magnetic run in fifty ended in another state."}, "notes": ["A learned potential took the relaxation's first steps, and DFT finished it. No distortion of lower symmetry was looked for, except any that an order of spins or orbitals brings, so the crystal may be unstable against one.", "The hull is built from a list of measured and predicted phases of these elements, in the same method. Most of those were relaxed by a learned potential and then loosely by DFT, which in a few left the potential's cell as it was.", "In our tests the cohesive energies of 22 transition metals missed by 0.4 eV per atom on average, and a compound carries its elements' errors in proportion.", "The states at the Fermi level are averaged over about 0.1 eV.", "A label such as Fe1 counts that element's sites, in the structure's order.", "The formation energy is relative to ferromagnetic bcc Fe and ferromagnetic fcc Co (lower in r²SCAN than its usual form).", "r²SCAN puts the magnetic metals Cr, Fe and Co too low in energy beside many of their compounds, so one that has been made can seem unstable, most of all where that element is among its competing phases. In our tests, the formation energies of CoSb, Co₂P, Zr₂Co, HfCo₂, FeGe, FeSi and Cr₃Si lay about 0.1 to 0.2 eV per atom above measured ones, but those of Pt's alloys with Cr or Fe (CrPt₃, FePt, FePt₃ and Fe₃Pt) lay about as far below.", "r²SCAN can give a metal moments that are too large, or that the real one lacks, and can choose the wrong order."], "values": {"formation_energy_eV_per_atom": -0.115, "energy_above_hull_meV_per_atom": 16, "cohesive_energy_eV_per_atom": 4.8, "band_gap_eV": 0.0, "states_at_fermi_level_per_eV_per_atom": 0.32, "unenhanced_sommerfeld_coefficient_mJ_per_K2_per_mol_of_atoms": 0.75, "density_g_per_cm3": 8.2, "volume_Å3_per_atom": 11.47, "magnetic_order": "ferromagnetic", "kind_of_order_is_decided_in_this_method": true, "net_moment_μB_per_formula_unit": 9.79, "dimensions_of_bonding": 3, "is_polar": false, "nearest_neighbours_Å": {"Fe–Co": 2.44, "Fe–Fe": 2.44}, "neighbours": {"Fe1": "4 Co (3 at 2.44 to 2.46 and 1 at 2.85 Å) and 10 Fe at 2.45 to 2.85 Å", "Fe2": "4 Co (1 at 2.44 and 3 at 2.82 to 2.87 Å) and 10 Fe (7 at 2.44 to 2.49 and 3 at 2.83 to 2.86 Å)", "Fe3": "10 Fe (5 at 2.45 to 2.49 and 5 at 2.82 to 2.85 Å) and 4 Co (3 at 2.46 and 1 at 2.86 Å)", "Co": "12 Fe (7 at 2.44 to 2.46 and 5 at 2.82 to 2.87 Å) and 2 Co at 2.46 and 2.85 Å"}, "lowest_mixture_of_other_formulas": [{"formula": "Fe5Co2", "space_group": "R-3m", "share_of_atoms": 0.583, "formation_energy_eV_per_atom": -0.146, "structure_is_from": "Alexandria"}, {"formula": "Fe4Co", "space_group": "I4/mmm", "share_of_atoms": 0.417, "formation_energy_eV_per_atom": -0.109, "structure_is_from": "Alexandria"}], "energy_above_that_mixture_meV_per_atom": 16}, "measured": ["Measured on Fe0.75Co0.25 (alloy, Im-3m): saturation moment per atom 2.45 μB (magnetization)."], "structure": {"cell": {"a": 4.724, "b": 4.719, "c": 4.909, "alpha": 99.88, "beta": 99.96, "gamma": 117.31}, "sites": [["Fe", "2i", 0.0004, 0.2555, 0.1262], ["Fe", "2i", 0.4928, 0.2492, 0.8737], ["Fe", "2i", 0.4974, 0.751, 0.6255], ["Co", "2i", 0.0007, 0.7511, 0.3743]], "relaxed_in": "r²SCAN", "before_relaxation": {"source": "a calculated one from the Alexandria database", "space_group": "P-1", "cell": {"a": 4.732, "b": 4.733, "c": 4.935, "alpha": 99.98, "beta": 100.06, "gamma": 117.08}, "sites": [["Fe", "2i", 0.0002, 0.253, 0.1262], ["Fe", "2i", 0.4955, 0.2491, 0.8743], ["Fe", "2i", 0.4993, 0.7509, 0.6253], ["Co", "2i", 0.0004, 0.7497, 0.3738]]}}, "notes_on_the_results": {"notes": ["Another structure of this formula, one from the Materials Project in space group P4/mmm, lies 10 meV per atom below the crystal. That structure has a formation energy of −0.125 eV per atom and 11.5 Å³ per atom, and is listed with 4 atoms in its primitive cell. On its own mesh of k-points, that structure's gap is zero in r²SCAN."]}, "run_times": {"relaxation_and_ground_state": ["The learned potential PET-OMat, first guess at the structure, which DFT may not use (8 atoms): 9 s on 4 vCPUs (AMD EPYC).", "r²SCAN single point (8 atoms, 120 k-points, spin-polarised): 18 s on 4 vCPUs (AMD EPYC).", "r²SCAN single point, 41 runs: from 13 s (8 atoms, 560 k-points, light settings) to 63 s (16 atoms, 540 k-points, spin-polarised) on 16 vCPUs (AMD EPYC), summing to 14 min.", "r²SCAN relaxation, 5 runs (spin-polarised): from 36 s (8 atoms, 448 k-points, 5 steps) to 51 s (8 atoms, 1,100 k-points, 5 steps) on 16 vCPUs (AMD EPYC), summing to 3.5 min.", "r²SCAN single point, 2 runs (8 atoms, 560 k-points, spin-polarised, light settings): 3.1 to 3.7 min each on 32 vCPUs (AMD EPYC).", "r²SCAN single point, 2 runs (8 atoms, 560 k-points, spin-polarised, light settings): 2.1 to 4.7 min each on 16 vCPUs (AMD EPYC).", "r²SCAN relaxation, with its SCF unconverged (8 atoms, 448 k-points, spin-polarised, 6 steps): 8.6 min on 16 vCPUs (AMD EPYC).", "r²SCAN relaxation (8 atoms, 448 k-points, spin-polarised, 24 steps): 62 min on 16 vCPUs (AMD EPYC).", "r²SCAN single point with band energies, 3 runs (8 atoms, 1,100 k-points, spin-polarised): from 47 s (bands at 432 k-points) to 54 s (bands at 431 k-points) on 16 vCPUs (AMD EPYC), summing to 2.5 min.", "Together these used 30 vCPU-hours."]}}